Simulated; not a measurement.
{"material": "amorphous Ta₇₇Y₂₃ oxide", "nominal_atomic_percent": {"O": 69.42, "Ta": 23.55, "Y": 7.03}, "how_its_cells_were_made": "The learned potential PET-MAD-S 1.6 cooled 6 melts of about 98 atoms (starting temperature 4200 to 4400 K) at 93 to 98 K/ps, with its pressure corrected to DFT's, to 45% of their starting temperature, and then to 300 K in a few ps. VASP, in r²SCAN+rVV10 without spin, then relaxed each glass's atoms and volume at 0 K. Springs kept the hot anions from pairing. So fast a quench leaves more disorder than a real glass has, and the composition may really crystallise or unmix.", "cell": "Number 3 of 6. One cell's values scatter about the glass's.", "atoms_in_the_cell": {"O": 68, "Ta": 23, "Y": 7}, "structure": {"method": "A learned potential's quench, last relaxed in r²SCAN+rVV10 by our DFT code.", "cubic_cell_side_angstrom": 10.963, "positions_angstrom": {"O": [[10.24, 1.25, 0.25], [6.78, 2.39, 0.41], [1.85, 0.32, 0.48], [4.73, 6.95, 10.92], [4.07, 6.47, 3.04], [7.6, 10.89, 8.43], [0.65, 4.49, 7.67], [1.57, 9.07, 7.23], [0.38, 5.28, 10.31], [2.1, 6.8, 6.62], [9.09, 3.72, 0.5], [1.94, 1.6, 5.95], [10.02, 9.13, 7.08], [3.85, 10.28, 6.87], [6.34, 4.87, 10.55], [4.15, 8.12, 8.47], [9.36, 3.48, 8.59], [7.22, 7.17, 0.91], [6.4, 9.13, 10.29], [10.76, 6.94, 8.37], [5.15, 4.24, 6.47], [1.84, 7.68, 2.75], [8.33, 10.4, 0.7], [4.59, 1.53, 8.78], [5.78, 5.77, 8.2], [8.03, 9.17, 2.96], [6.97, 2.62, 8.86], [3.28, 10.55, 2.97], [0.15, 9.8, 10.07], [10.74, 9.76, 2.22], [5.66, 10.56, 1.34], [7.16, 7.79, 7.53], [5.66, 8.06, 2.46], [7.36, 7.15, 4.98], [4.01, 10.29, 10.24], [4.84, 1.76, 6.01], [0.09, 8.39, 4.78], [4.31, 3.43, 3.62], [8.46, 1.0, 3.0], [10.92, 1.38, 3.05], [10.55, 7.41, 0.87], [10.28, 6.07, 6.11], [7.72, 9.85, 5.92], [1.33, 2.57, 10.12], [3.26, 4.88, 9.74], [1.58, 4.51, 2.12], [2.27, 4.54, 4.84], [4.29, 4.59, 1.41], [10.68, 3.28, 5.58], [10.37, 0.88, 8.4], [5.24, 9.46, 4.39], [8.95, 8.4, 9.46], [4.25, 1.82, 1.08], [10.05, 6.42, 3.14], [3.47, 8.88, 1.24], [2.87, 8.66, 4.85], [6.56, 4.84, 4.72], [9.43, 3.75, 3.29], [6.29, 2.16, 3.26], [4.8, 7.18, 6.0], [1.96, 0.54, 8.42], [2.77, 3.21, 7.7], [6.64, 4.77, 2.19], [9.75, 0.87, 5.69], [7.69, 2.55, 5.46], [8.59, 5.66, 9.46], [8.1, 5.19, 6.83], [1.85, 7.84, 10.08]], "Ta": [[5.64, 3.06, 1.78], [6.93, 9.17, 1.18], [0.66, 0.76, 9.9], [7.87, 3.82, 10.13], [6.19, 5.96, 6.38], [7.02, 8.92, 4.5], [8.28, 9.24, 7.8], [10.82, 7.98, 10.09], [9.72, 0.31, 1.76], [1.61, 4.24, 9.39], [0.09, 8.02, 2.89], [3.11, 4.8, 3.07], [0.39, 7.63, 6.52], [3.79, 8.71, 3.23], [3.53, 1.1, 7.3], [9.67, 5.24, 7.92], [3.38, 8.34, 6.7], [3.62, 8.38, 10.28], [9.58, 2.05, 4.16], [3.56, 0.04, 1.13], [5.58, 6.21, 1.57], [1.49, 3.47, 6.15], [5.88, 3.01, 5.0]], "Y": [[0.48, 10.94, 6.7], [6.8, 7.02, 9.64], [8.52, 1.75, 7.42], [8.78, 5.33, 4.58], [4.87, 3.86, 8.68], [10.51, 4.96, 1.48], [6.15, 0.54, 10.05]]}}, "density": {"method": "The volume that VASP's r²SCAN+rVV10 gave after the learned potential's quench.", "known_error": "It was 4% from the measured density (root mean square) in 45 oxide glasses and dense films.", "g_per_cm3": 7.4}, "thermal_conductivity": {"method": "Calculated by the harmonic theory of Allen and Feldman, in r²SCAN+rVV10 without spin, by our plane-wave PAW DFT code. That relaxed the cell's atoms again at its volume, to 0.003 eV/Å, and found its force constants by perturbation theory, at 500 eV and Γ. They were interpolated to 4×4×4 wavevectors, with the long-ranged forces of the Born charges. A mode's diffusivity sums its couplings to the others by the heat flux, and we gave that sum's delta function a Gaussian's standard deviation of 1.1 meV, which is four spacings of the lower half of the modes. The modes have Bose–Einstein statistics, and the structure is frozen at every temperature. Anharmonicity, the long free paths of sound waves, any electrons' heat and a film's interfaces are left out.", "known_error": "It usually reads low, and it failed its check on films. For about 55 bulk oxide glasses at room temperature, it gave a median 0.8 of the measured value, and 0.65 to 1.1 for eight in ten. About a quarter of those were measured as diffusivities, which we multiplied by our own heat capacities. For 19 oxide and nitride films the median was 0.8 too, but that range was 0.5 to 1.6, and it predicted the changes between one laboratory's films no better than assuming none. In–Zn and In–Ga–Zn oxides read 0.45 to 0.75, and no oxide of Hf or Zr could be checked. Other temperatures are nearly unchecked, and the cold values can be much lower still, as Si₃N₄'s was at 100 K.", "at_300_k_w_per_m_k": 0.705, "along_x_y_and_z_at_300_k_w_per_m_k": [0.701, 0.71, 0.703], "by_temperature_w_per_m_k": {"100 K": 0.376, "150 K": 0.503, "200 K": 0.593, "250 K": 0.658, "300 K": 0.705, "400 K": 0.766, "500 K": 0.801, "600 K": 0.822}}, "dielectric_response": {"method": "Perturbation theory in r²SCAN+rVV10 by our DFT code, on a shifted 2×2×2 mesh, with the ions' part from the harmonic modes at Γ. One soft mode can dominate that part in a cell.", "known_error": "These weren't themselves checked against measurements. In 356 oxide cells both constants were a median 2% above those of a method in VASP, whose static constant erred by about 25% against measured oxides. That one was 1.6 to 1.8 times too high for five of nine films with much La or Zr, and only 0.4 to 0.6 of the four highest measured constants, those of Nb₂O₅, SrTa₂O₆, LaLuO₃ and a bismuth borate.", "electronic_dielectric_constant": 4.28, "static_dielectric_constant": 19.2, "mean_born_charges_e": {"O": -2.43, "Ta": 5.96, "Y": 4.06}}, "run_times": ["r²SCAN+rVV10 relaxation, perturbation theory with a field and Allen–Feldman sums in our DFT code (98 atoms): 542 s on 16 vCPUs (AMD EPYC)."]}